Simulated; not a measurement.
{"formula": "Mg3N2", "space_group": "P6_3/mmc", "property": "electronic permittivity and Born charges", "method": {"name": "HSE06 perturbation theory, with the ions held, on the structure from r²SCAN", "program": "dft", "known_error": "In our tests of HSE06 on 19 crystals without moments, the electronic permittivity was typically 2% from the measured one, and at worst 35% too low."}, "notes": ["The indices and the reflectance, at normal incidence, hold well below the gap and above the vibrations, and the polarisability is by Clausius and Mossotti's relation. A single permittivity is a mean over directions, and the single index and the reflectance follow from the mean electronic permittivity. The principal indices are listed lowest first, and the birefringence is their spread.", "Tensors have x along a and y in the plane of a and b, and a Born tensor is that of the atom at its site's listed position, with a row for each direction of the field. An element's sites are numbered in the structure's order.", "The structure's stability wasn't tested in HSE06.", "The remaining notes are on the crystal's structure and ground state.", "The gap in r²SCAN is typically 20 to 30% too narrow, by our tests."], "caution": "The crystal's structure or ground state is in some doubt; see the notes after the results.", "structure": {"cell": {"a": 3.458, "c": 12.08}, "sites": [["Mg", "2b", 0, 0, 0.25], ["Mg", "4f", "1/3", "2/3", 0.0793], ["N", "2a", 0, 0, 0], ["N", "2c", "1/3", "2/3", 0.25]], "relaxed_in": "r²SCAN", "starting_structure": "a guess, made by putting other elements into another crystal's structure, and relaxing or resizing it with learned potentials"}, "values": {"electronic_permittivity": 4.75, "refractive_index": 2.18, "principal_refractive_indices": [2.135, 2.135, 2.27], "birefringence": 0.135, "reflectance_below_the_gap": 0.138, "electronic_polarisability_Å3_per_formula_unit": 8.3, "electronic_permittivity_tensor": [[4.56, 0, 0], [0, 4.56, 0], [0, 0, 5.15]], "born_charges_e": [{"site": "Mg1", "mean": 1.72, "tensor": [[1.62, 0, 0], [0, 1.62, 0], [0, 0, 1.93]]}, {"site": "Mg2", "mean": 1.75, "tensor": [[1.74, 0, 0], [0, 1.74, 0], [0, 0, 1.76]]}, {"site": "N1", "mean": -2.71, "tensor": [[-2.75, 0, 0], [0, -2.75, 0], [0, 0, -2.61]]}, {"site": "N2", "mean": -2.51, "tensor": [[-2.35, 0, 0], [0, -2.35, 0], [0, 0, -2.84]]}]}, "measured": ["Measured on Mg3N2 (Ia-3): refractive index 2.3 (film, at 886 nm, spectroscopic ellipsometry)."], "ground_state": {"method": "r²SCAN", "program": "dft", "energy_above_hull_meV_per_atom": 67, "magnetic_order": "none"}, "notes_on_the_results": {"notes": ["The remaining notes are on the crystal's structure and ground state.", "The crystal lies 67 meV per atom above another structure of this formula, one from the Materials Project in space group Ia-3."]}, "run_times": {"this_property": ["HSE06 single point (10 atoms, 50 k-points): 6 s on 16 vCPUs (Intel Xeon).", "HSE06 DFPT permittivity and Born charges with their ground state (10 atoms, 50 k-points, 576-point k-mesh for the field's response in a reduced basis, 784-point k-mesh for the sum of the electric susceptibility, 16-point k-mesh for the exact exchange in that response): 12 min on 16 vCPUs (Intel Xeon).", "Together these used 3.1 vCPU-hours."]}}